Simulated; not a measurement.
{"formula": "FeCo6", "space_group": "I4/mmm", "property": "optical response and colour of a metal", "method": {"name": "r²SCAN", "program": "dft", "known_error": "In our tests on 21 metals, its reflectance near 633 nm missed the measured one by 4 percentage points in the median, but by 19 to 28 in copper, TiN and AuAl₂, and in an earlier test by 38 in VN."}, "notes": ["The spectrum is that of independent particles, without local fields or spin–orbit coupling. The free electrons' damping isn't calculated, but taken as 0.1 eV. The transitions between bands are smeared by 0.1 eV, and their lifetimes, which would smooth peaks and dips, are left out.", "A reflectance is a flat surface's at normal incidence, and the colour is that of its mirror reflection in daylight. They and ε are means over polarisations. The film is free-standing and has that mean ε, and the sunlight is AM1.5G. The sphere is far smaller than the wavelength, and a value for a range is a mean over photon energy. The dip is the lowest clear local minimum from 390 to 750 nm, and its place is only rough.", "These are the figures of the magnetic order that is given, and can change much with that order. The plasma energy and colour can be far off if the moments are false.", "The lowest plasmon is taken as the first energy at which ε₁ rises through zero with an ε₂ under 2, or under 5 if that zero is sharp. The strongest peak of energy loss can lie far higher. Over 8 eV ε₁ often grazes zero, so the plasmon can be many eV wide, and another zero could have counted. Its energy hasn't been tested against measurement.", "The remaining notes are on the crystal's structure and ground state.", "r²SCAN puts the magnetic metals Cr, Fe and Co too low in energy beside many of their compounds, so one that has been made can seem unstable, most of all where that element is among its competing phases.", "r²SCAN can give a metal moments that are too large, or that the real one lacks, and can choose the wrong order."], "structure": {"cell": {"a": 2.808, "c": 19.703}, "sites": [["Fe", "2a", 0, 0, 0], ["Co", "4e", 0, 0, 0.1444], ["Co", "4e", 0, 0, 0.2855], ["Co", "4e", 0, 0, 0.428]], "relaxed_in": "r²SCAN", "starting_structure": "a calculated one from the Alexandria database"}, "values": {"unscreened_plasma_energy_of_free_electrons_eV": 7.61, "least_unscreened_plasma_energy_over_polarisations_eV": 7.27, "polarisation_of_plasmon_and_onset": "none, as they are those of the mean ε", "lowest_plasmon_eV": 15.43, "interband_onset_eV": null, "reflectance_percent": {"450 nm": 53, "550 nm": 49, "633 nm": 46, "650 nm": 48}, "permittivity_at_633_nm": {"ε1": -1.0, "ε2": 11}, "dip_in_reflectance": {"wavelength_nm": 610, "reflectance_percent": 45}, "interband_ε2": {"0.5 eV": 53, "0.75 eV": 22, "1 eV": 16, "1.25 eV": 6.6, "1.5 eV": 6.5, "2 eV": 11, "3 eV": 18, "5 eV": 4.3}, "plasmonic_quality_−ε1/ε2_at_633_nm": 0.09, "colour_CIELAB": {"L*": 75, "a*": -2, "b*": -5, "C*": 5}, "sunlight_absorbed_by_an_opaque_piece_percent": 30, "daylight_through_a_10_nm_film_percent": 29, "width_of_hyperbolic_range_eV": 0.0, "absorption_of_a_small_sphere_in_water_um2_per_um3": {"400 to 700 nm": 16, "700 to 1350 nm": 4.8}, "mean_interband_ε2_from_800_to_2500_nm": 17}, "ground_state": {"method": "r²SCAN", "program": "dft", "energy_above_hull_meV_per_atom": 3, "magnetic_order": "ferromagnetic"}, "notes_on_the_results": {"notes": ["The free electrons' plasma energy is 7.61 eV (7.8 across c and 7.3 along c). The mean ε₁ first rises through zero at 2.00 eV, but with an ε₂ of 12 that is too damped to count as a plasmon. The lowest zero that is sharp, or has little loss, is the plasmon at 15.43 eV.", "Up to 8 eV, the mean ε₂ of the transitions between bands has local peaks of 19 at 3.2 eV and 7.4 at 7.2 eV. It is already over 1 at 0.3 eV, the lowest energy that is looked at, so no onset is given. A clear window, in which it stays under 1 just above the plasmon, is looked for only where the plasmon lies under 5 eV.", "At 633 nm, depending on the polarisation, it reflects 47% across c and 44% along c, a contrast of 2 points by the unrounded values.", "Between 0.5 and 5 eV, a small sphere of it in water absorbs with its most prominent peak at 1.84 eV, where its cross-section for each volume is 20 μm² per μm³ and ε is −3.8 + 9.2i for the polarisation that absorbs most. By 5 eV that cross-section has risen further, to 119. The sphere's plasmon needs ε₁ near −3.5 and a small ε₂.", "From 2.32 eV to 2.44 eV, ε₁ is negative for one polarisation and positive for another, and that is the widest of several such stretches. But to count as hyperbolic it has to be larger in size than ε₂ in both, and no such range is 0.05 eV wide. Within that stretch it comes nearest at 2.36 eV, where ε is −0.32 + 17i across c and 3.9 + 19i along c."]}, "run_times": {"this_property": ["r²SCAN single point with independent-particle optics (7 atoms, 1,323 k-points, 132 bands, k·p interpolation between the k-points, spin-polarised): 7.5 min on 4 vCPUs (Intel Xeon)."]}}